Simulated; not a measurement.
{"formula": "Nb5Fe6Al", "space_group": "Immm", "property": "relaxed structure and formation energy", "method": {"name": "r²SCAN", "program": "dft", "known_error": "On magnetic metals in our tests, it missed measured formation enthalpies by 0.08 eV per atom and volumes by 2% on average. Its competing phases and elements may have used any of our builds. Put on one zero, their energies agreed within 0.13 meV per atom in nine of ten, but about one magnetic run in fifty ended in another state."}, "notes": ["The hull is built from a list of measured and predicted phases of these elements, in the same method. Most of those were relaxed by a learned potential and then loosely by DFT, which in a few left the potential's cell as it was.", "In our tests the cohesive energies of 22 transition metals missed by 0.4 eV per atom on average, and a compound carries its elements' errors in proportion.", "The states at the Fermi level are averaged over about 0.1 eV.", "A label such as Nb1 counts that element's sites, in the structure's order.", "The formation energy is relative to bcc Nb, ferromagnetic bcc Fe and fcc Al.", "Our list of phases has no other structure of this formula, so none was compared.", "r²SCAN puts the magnetic metals Cr, Fe and Co too low in energy beside many of their compounds, so one that has been made can seem unstable, most of all where that element is among its competing phases. In our tests, the formation energies of CoSb, Co₂P, Zr₂Co, HfCo₂, FeGe, FeSi and Cr₃Si lay about 0.1 to 0.2 eV per atom above measured ones, but those of Pt's alloys with Cr or Fe (CrPt₃, FePt, FePt₃ and Fe₃Pt) lay about as far below.", "r²SCAN can give a metal moments that are too large, or that the real one lacks, and can choose the wrong order."], "structure": {"cell": {"a": 4.335, "b": 5.961, "c": 13.135}, "sites": [["Nb", "2a", 0, 0, 0], ["Nb", "4i", 0, 0, 0.3397], ["Nb", "4j", 0.5, 0, 0.1688], ["Fe", "4h", 0, 0.252, 0.5], ["Fe", "8l", 0, 0.2501, 0.166], ["Al", "2d", 0.5, 0, 0.5]], "relaxed_in": "r²SCAN", "before_relaxation": {"source": "a guess, made by putting other elements into a known structure and scaling its cell", "space_group": "Immm", "cell": {"a": 4.152, "b": 6.344, "c": 12.374}, "sites": [["Nb", "2a", 0, 0, 0], ["Nb", "4i", 0, 0, 0.3291], ["Nb", "4j", 0.5, 0, 0.1558], ["Fe", "4h", 0, 0.2297, 0.5], ["Fe", "8l", 0, 0.2624, 0.1667], ["Al", "2d", 0.5, 0, 0.5]]}}, "values": {"formation_energy_eV_per_atom": -0.015, "energy_above_hull_meV_per_atom": 102, "cohesive_energy_eV_per_atom": 5.33, "band_gap_eV": 0.0, "states_at_fermi_level_per_eV_per_atom": 0.71, "unenhanced_sommerfeld_coefficient_mJ_per_K2_per_mol_of_atoms": 1.67, "density_g_per_cm3": 8.09, "volume_Å3_per_atom": 14.14, "magnetic_order": "antiferromagnetic", "kind_of_order_is_decided_in_this_method": true, "net_moment_μB_per_formula_unit": 0.0, "dimensions_of_bonding": 3, "is_polar": false, "nearest_neighbours_Å": {"Nb–Fe": 2.59, "Fe–Al": 2.64}, "neighbours": {"Nb1": "8 Fe (4 at 2.62 and 4 at 2.64 Å), 2 Al at 2.98 Å and 4 Nb at 3.10 Å", "Nb2": "8 Fe (2 at 2.59, 4 at 2.63 and 2 at 2.73 Å), 4 Nb (2 at 2.98 and 2 at 3.12 Å) and 2 Al at 3.02 Å", "Nb3": "8 Fe (6 at 2.63 and 2 at 2.66 Å) and 6 Nb (2 at 2.98, 2 at 3.10 and 2 at 3.12 Å)", "Fe1": "6 Nb (2 at 2.59, 2 at 2.62 and 2 at 2.66 Å), 2 Al at 2.64 Å and 6 Fe (1 at 2.96, 1 at 3.00 and 4 at 3.07 Å)", "Fe2": "7 Nb (5 at 2.63, 1 at 2.64 and 1 at 2.73 Å), 1 Al at 2.64 Å and 6 Fe (2 at 2.98, 2 at 3.07 and 2 at 3.09 Å)", "Al": "8 Fe at 2.64 Å and 6 Nb (2 at 2.98 and 4 at 3.02 Å)"}, "lowest_mixture_of_other_formulas": [{"formula": "Nb6Fe7", "space_group": "R-3m", "share_of_atoms": 0.542, "formation_energy_eV_per_atom": -0.033, "structure_is_from": "the Materials Project"}, {"formula": "Nb2Fe3Al", "space_group": "P6_3/mmc", "share_of_atoms": 0.417, "formation_energy_eV_per_atom": -0.202, "structure_is_from": "Alexandria"}, {"formula": "Nb2Al", "space_group": "P4_2/mnm", "share_of_atoms": 0.042, "formation_energy_eV_per_atom": -0.349, "structure_is_from": "the Materials Project"}], "energy_above_that_mixture_meV_per_atom": 102}, "notes_on_the_results": {"notes": ["DFT reaches this structure both by itself and after a learned potential has taken the relaxation's first steps. No distortion of lower symmetry was looked for, except any that an order of spins or orbitals brings, so the crystal may be unstable against one."]}, "run_times": {"relaxation_and_ground_state": ["The learned potential PET-OMat, first guess at the structure, which DFT may not use (12 atoms): 10 s on 4 vCPUs (AMD EPYC).", "r²SCAN single point, 3 runs (12 atoms, spin-polarised): from 59 s to 3.5 min (both of those: 72 k-points) on 4 vCPUs (Intel Xeon), summing to 6.2 min.", "r²SCAN single point (12 atoms, 240 k-points, spin-polarised, light settings): 18 s on 16 vCPUs (AMD EPYC).", "r²SCAN relaxation, 4 runs (spin-polarised): from 12 s (12 atoms, 120 k-points, 6 steps) to 31 s (24 atoms, 120 k-points, 5 steps) on 16 vCPUs (AMD EPYC), summing to 77 s.", "r²SCAN single point, 8 runs (12 atoms, 243 k-points, light settings): from 18 s to 1.7 min (spin-polarised) on 4 vCPUs (Intel Xeon), summing to 7.5 min.", "r²SCAN single point, 29 runs (spin-polarised): from 5 s (12 atoms, 240 k-points, light settings) to 59 s (24 atoms, 270 k-points) on 16 vCPUs, summing to 11 min.", "r²SCAN single point with band energies (24 atoms, 270 k-points, bands at 152 k-points, spin-polarised): 74 s on 16 vCPUs (AMD EPYC).", "Together these used 4.5 vCPU-hours."]}}